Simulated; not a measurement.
{"formula": "Gd(SO4)Cl", "space_group": "P2_1/c", "property": "relaxed structure and formation energy", "method": {"name": "r²SCAN", "program": "dft", "known_error": "On oxides and halides in our tests, it missed measured formation enthalpies by 0.07 eV per atom and volumes by 1% on average. Its competing phases and elements may have used any of our builds. Put on one zero, their energies agreed within 0.13 meV per atom in nine of ten, but about one magnetic run in fifty ended in another state."}, "notes": ["The hull is built from a list of measured and predicted phases of these elements, in the same method. Most of those were relaxed by a learned potential and then loosely by DFT, which in a few left the potential's cell as it was.", "A label such as O1 counts that element's sites, in the structure's order.", "Our list of phases has no other structure of this formula, so none was compared.", "The gap in r²SCAN is typically 20 to 30% too narrow, by our tests.", "r²SCAN can choose the wrong magnetic order, or give one to a crystal that really has none."], "caution": "Some of these results are doubtful; see the notes after them.", "values": {"formation_energy_eV_per_atom": -2.36, "energy_above_hull_meV_per_atom": 0, "cohesive_energy_eV_per_atom": 5.16, "band_gap_eV": 3.52, "gap_is_direct": true, "least_direct_gap_eV": 3.52, "density_g_per_cm3": 4.68, "volume_Å3_per_atom": 14.64, "magnetic_order": "antiferromagnetic", "kind_of_order_is_decided_in_this_method": false, "net_moment_μB_per_formula_unit": 0.0, "dimensions_of_bonding": 3, "is_polar": false, "nearest_neighbours_Å": {"S–O": 1.46, "Gd–O": 2.29, "Gd–Cl": 2.76}, "neighbours": {"Gd": "6 O (5 at 2.29 to 2.46 and 1 at 2.76 Å) and 3 Cl (1 at 2.76, 1 at 2.93 and 1 at 2.99 Å)", "S": "4 O (2 at 1.46, 1 at 1.48 and 1 at 1.51 Å)", "Cl": "3 Gd (1 at 2.76, 1 at 2.93 and 1 at 2.99 Å)", "O1": "1 S at 1.51 Å and 2 Gd at 2.38 and 2.46 Å", "O2 and O4": "1 S at 1.46 Å and 1 Gd at 2.29 to 2.35 Å", "O3": "1 S at 1.48 Å and 2 Gd at 2.44 and 2.76 Å"}, "shortest_distances_of_other_pairs_Å": {"Gd–S": 3.24, "Gd–Gd": 3.96}, "lowest_mixture_of_other_formulas": [{"formula": "Gd2(SO4)3", "space_group": "C2/c", "share_of_atoms": 0.809, "formation_energy_eV_per_atom": -2.289, "structure_is_by_analogy": true}, {"formula": "GdCl3", "space_group": "P6_3/m", "share_of_atoms": 0.191, "formation_energy_eV_per_atom": -2.603, "structure_is_from": "the Materials Project"}], "energy_above_that_mixture_meV_per_atom": -11}, "structure": {"cell": {"a": 9.469, "b": 6.579, "c": 6.811, "beta": 104.99}, "sites": [["Gd", "4e", 0.2363, 0.0967, 0.1737], ["S", "4e", 0.3571, 0.5597, 0.2089], ["Cl", "4e", 0.0302, 0.1367, 0.8058], ["O", "4e", 0.2796, 0.0721, 0.5323], ["O", "4e", 0.281, 0.7458, 0.6961], ["O", "4e", 0.3462, 0.0579, 0.889], ["O", "4e", 0.4919, 0.0896, 0.2972]], "relaxed_in": "r²SCAN", "before_relaxation": {"source": "a calculated one from the Materials Project", "space_group": "P2_1/c", "cell": {"a": 9.549, "b": 6.64, "c": 6.885, "beta": 105.07}, "sites": [["Gd", "4e", 0.2365, 0.0954, 0.1732], ["S", "4e", 0.3563, 0.5593, 0.2085], ["Cl", "4e", 0.0302, 0.1395, 0.8109], ["O", "4e", 0.2787, 0.0721, 0.5321], ["O", "4e", 0.2812, 0.7461, 0.6953], ["O", "4e", 0.3442, 0.0579, 0.8874], ["O", "4e", 0.4925, 0.0876, 0.2958]]}}, "notes_on_the_results": {"notes": ["DFT reaches this structure both by itself and after a learned potential has taken the relaxation's first steps. No distortion of lower symmetry was looked for, except any that an order of spins or orbitals brings, so the crystal may be unstable against one.", "The lowest orders that were compared lie within 1 meV per magnetic atom of each other, so in this method the crystal would order only below about 10 K, if at all, unless other pairs of spins couple more strongly.", "Through its 3 Cl and 6 O, Gd shares faces with 2 Gd, edges with 1 Gd and 1 S, and corners with 2 Gd and 4 S. Through its 4 O, S shares an edge with 1 Gd, and corners with 4 Gd.", "The formation energy is relative to ferromagnetic hcp Gd, orthorhombic S₈, Cl₂ molecules and O₂ molecules.", "The relaxed crystal is itself among the listed phases, one from the Materials Project, and the Materials Project or the COD lists a sample in its space group.", "The magnetic order is undecided, since the lowest states are too close to rank with confidence.", "The gap depends on the order: in r²SCAN and on the same k-points, another state, with a net moment of 3.5 μB per formula unit, has a gap that is 0.05 eV narrower.", "The band gap is direct, at the zone-boundary point k = (0.5, 0, 0). The conduction bands are as low at the zone-boundary point k = (0, 0.5, 0), to within 0.01 eV. Here k is in the reciprocal axes of the conventional cell."]}, "run_times": {"relaxation_and_ground_state": ["The learned potential PET-OMat, first guess at the structure, which DFT may not use (28 atoms): 23 s on 4 vCPUs (Intel Xeon).", "r²SCAN single point, 21 runs (spin-polarised): from 10 s (28 atoms, 24 k-points, light settings) to 66 s (28 atoms, 90 k-points) on 16 vCPUs (AMD EPYC), summing to 6.3 min.", "r²SCAN relaxation, 2 runs (28 atoms, spin-polarised): 19 s (18 k-points, 6 steps) and 25 s (24 k-points, 8 steps) on 16 vCPUs (AMD EPYC).", "r²SCAN single point with band energies, 2 runs (28 atoms, 90 k-points, spin-polarised): 55 s (bands at 61 k-points) and 71 s (bands at 133 k-points) on 16 vCPUs (AMD EPYC).", "Together these used 2.5 vCPU-hours."]}}